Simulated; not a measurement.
{"formula": "CsFeGaF6", "space_group": "C2", "property": "refractive index and optical absorption", "method": {"name": "r²SCAN+U by independent particles, moved to HSE06's gap, without excitons, local fields, phonons or spin–orbit coupling", "program": "dft", "known_error": "We have no test on magnets, and in our tests on 54 other crystals with direct gaps over 1.2 eV, it missed the refractive index measured below the gap by 3% on average."}, "notes": ["In a magnet one shift for all transitions is crude, and those within an ion's own shell, which colour many such crystals, are missing.", "The onsets share the error of HSE06's gap. In our tests on 44 magnetic insulators of 3d metals, HSE06 missed the measured gap, mostly an edge of absorption, by 0.7 eV on average, and was usually too wide.", "The remaining notes are on the crystal's structure and ground state.", "The crystal's structure is within 0.1 Å of space group P312.", "In our tests on five chlorides and bromides, the gap in r²SCAN with a U was up to 1.5 eV too narrow. We have tested no fluoride, whose gap may be several eV too narrow.", "r²SCAN+U can choose the wrong magnetic order, or give one to a crystal that really has none.", "With a U, an order of the d orbitals can distort a crystal far more than it really does."], "caution": "Some of these results are doubtful; see the notes after them.", "structure": {"cell": {"a": 5.37, "b": 9.363, "c": 6.459, "beta": 90.05}, "sites": [["Cs", "2a", 0, 0, 0], ["Fe", "2b", 0, 0.3331, 0.5], ["Ga", "2b", 0, 0.666, 0.5], ["F", "4c", 0.1141, 0.511, 0.3339], ["F", "4c", 0.1697, 0.7989, 0.3303], ["F", "4c", 0.2059, 0.1836, 0.3368]], "relaxed_in": "r²SCAN+U (U = 2.5 eV on Fe)", "starting_structure": "a calculated one from the Alexandria database"}, "values": {"refractive_index_at_long_wavelengths": 1.44, "electronic_permittivity": 2.07, "refractive_index_at_589_nm": 1.45, "birefringence_at_long_wavelengths": 0.002, "birefringence_at_589_nm": 0.002, "abbe_number": 74, "onset_of_direct_absorption_at_1_per_μm_eV": 7.17, "onset_above_band_gap_eV": 3.56, "onset_of_direct_absorption_at_10_per_μm_eV": 8.14, "direct_absorption_at_589_nm_per_μm": 0, "efficiency_of_an_ideal_solar_cell_0.5_μm_thick_by_direct_absorption_percent": 0.0}, "ground_state": {"method": "r²SCAN+U", "program": "dft", "energy_above_hull_meV_per_atom": 44, "magnetic_order": "ferromagnetic", "kind_of_order_is_decided_in_this_method": false}, "notes_on_the_results": {"notes": ["Every transition is moved up by 0.59 eV, which makes the least direct gap 3.81 eV, as in HSE06. The band gap in HSE06 is 3.61 eV, and without a phonon or the flip of a spin nothing is absorbed between the two.", "The transition across r²SCAN+U's least direct gap, at Γ, is forbidden or nearly so: its Kane energy 2|p|²/m is under 0.01 eV. No transition at that point up to 3.0 eV higher has a mean Kane energy of 1 eV.", "Direct absorption that is under 1 per μm, but can still matter in a thick piece, begins at the least direct gap of 3.81 eV.", "Some polarisation reaches 1 per μm at 6.35 eV, but from 6.70 to 7.12 eV none does, and only at 7.20 eV do they all. The first polarisation lies at 11° from c and the last at 22° from c, 33° apart. In between, the strongest absorption falls back to 0.67 per μm, at 6.86 eV.", "Up to 11 eV, the mean ε₂, smoothed by 0.1 eV, has a peak of 1.3 at 10.1 eV.", "A weaker band lies below the main absorption, and the onset at 1 per μm may be either's.", "The remaining notes are on the crystal's structure and ground state.", "The crystal's relaxation began in space group P312 with 9 atoms in the primitive cell, and didn't keep that symmetry.", "The crystal lies 44 meV per atom above another structure of this formula, one built by analogy with a form of CsAgFeF₆, in space group Imma.", "The magnetic order is undecided, since the lowest states are too close to rank with confidence.", "The gap depends on the order: in r²SCAN+U and on the same k-points, another state, with opposed spins and no net moment, has a gap that is 0.07 eV wider."]}, "run_times": {"this_property": ["HSE06 single point with band energies (9 atoms, 36 k-points, bands at 5 k-points, spin-polarised): 62 s on 16 vCPUs (Intel Xeon).", "r²SCAN+U single point with independent-particle optics (9 atoms, 294 k-points, 147-point k-mesh for the optics, 80 bands, k·p interpolation between the k-points, spin-polarised): 57 s on 16 vCPUs (Intel Xeon).", "r²SCAN+U single point with independent-particle optics (9 atoms, 294 k-points, 1 k-point for the optics, 22 empty bands, spin-polarised): 53 s on 16 vCPUs (Intel Xeon).", "Together these used 46 vCPU-minutes."]}}